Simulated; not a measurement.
{"formula": "CaAl3", "space_group": "R-3m", "property": "orbital make-up of the electronic states", "method": {"name": "r²SCAN, with Löwdin's projections of the states", "program": "our DFT code", "known_error": "In our tests on 61 crystals, our DFT code and VASP agreed within 0.05 eV on a centre and 1 point on a share nine times in ten, but another choice of orbitals often changes a share by 10 to 60% of itself, and typically moves a centre by 0.1 eV, or by 0.3 for an early metal's d and 0.7 for a metal's p."}, "notes": ["Our DFT code projects the states on free atoms' orbitals, made orthogonal by Löwdin's method, and our own script averages over energy, so counts and shares are approximate.", "A shell's centre is the mean energy of the middle 80% of its filled states, over all its element's atoms, and its marks are the means around their 10% and 90% points. Its count includes its share of the bonds, so a formally empty shell has one too.", "Energies are from the Fermi level, and states are counted down to −17 eV. A shell may have gaps between its marks, so its centre is a mean and needn't be a level. Weight in a distant band can pull a mark far out, and the centre too.", "Densities of states are of both spins, and are converged to about 5%, except beside narrow peaks and in dips. Those at the Fermi level are averaged over about 0.1 eV, so beside a steep edge they take in its tail.", "The rest of the states lies in shells that aren't named, such as most elements' outer s, or in no orbital, as between the atoms. Most metals' empty p shells aren't projected on, so their neighbours' counts and shares take in part of that weight.", "The empty d shell of Ca is projected on for the shares, and not for the counts.", "The d shell of Ca is wide enough to take in part of the neighbours' states, so its weight at the Fermi level can be too high."], "structure": {"cell": {"a": 5.633, "c": 26.619}, "sites": [["Ca", "3a", 0, 0, 0], ["Ca", "6c", 0, 0, 0.1423], ["Al", "3b", 0, 0, 0.5], ["Al", "6c", 0, 0, 0.3352], ["Al", "18h", 0.1637, 0.8363, 0.2511]], "relaxed_in": "r²SCAN", "starting_structure": "a calculated one from the Alexandria database"}, "values": {"filled_shells": {"Al 3p": {"electrons_per_atom": 2.4, "centre_eV": -3.41, "lower_mark_eV": -7.5, "upper_mark_eV": -0.7}}, "states_at_the_fermi_level_per_eV_per_atom": 0.41, "mean_states_per_eV_per_atom_in_ranges_from_the_fermi_level": {"−1.5 to 0 eV": 0.37, "−0.3 to 0 eV": 0.38, "0 to 0.3 eV": 0.44, "0 to 1.5 eV": 0.44}, "shares_at_the_fermi_level_percent": {"Al 3p": 53, "Ca 3d": 21, "the rest": 26}, "states_at_the_fermi_level_per_eV_per_atom_of_its_element": {"Ca 3d": 0.35, "Al 3p": 0.29}}, "ground_state": {"method": "r²SCAN", "program": "our DFT code", "energy_above_hull_meV_per_atom": 8, "magnetic_order": "none"}, "notes_on_the_results": {"notes": ["Within 1.5 eV of the Fermi level the density of states, per eV and atom and averaged over about 0.1 eV, is highest (0.59) at the upper end of that range. Within 1.5 eV of the Fermi level it is lowest (0.32) at −1.30 eV."]}, "run_times": {"this_property": ["Our DFT code, r²SCAN single point with density of states, 2 runs (12 atoms, 8×8×8 k-mesh, 14×14×14 k-mesh for the density of states): 19 to 25 s each on 16 vCPUs (AMD EPYC).", "Of these, the runs added for the analysis of the shells (methods run: r²SCAN) used 6.7 vCPU-minutes.", "Of these, the runs added for the analysis of the Fermi level (methods run: r²SCAN) used 5.1 vCPU-minutes.", "A calculation may also rest on runs that weren't added for it."]}}